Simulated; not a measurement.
{"property": "hyperfine couplings of a paramagnetic defect, as ESR and ENDOR would see them", "host": "4H-SiC", "formula": "SiC", "defect": "a vacancy of Si", "symbol": "v_Si", "charge": -3, "spin_S": "1/2", "lies_on": "the quasi-cubic site of Si", "method": "Every coupling is calculated by DFT, and not measured, in the plane-wave PAW program VASP 6.6.1 (a patched build), with the tensors as in Szász, Hornos, Marsman and Gali (Phys. Rev. B 88, 075202). Each is under its method's name: the screened hybrid HSE06; DD-PBE0, an unscreened hybrid with a share of 1/ε∞ = 0.151 of exact exchange (with ε∞ from r²SCAN in our DFT code); the meta-GGA r²SCAN; or the GGA PBEsol. With less exact exchange a trapped carrier tends to spread further. The cell has 160 sites, on r²SCAN's lattice from our DFT code, with the Γ point alone, a cutoff of 400 eV and the PAW files C and Si_GW. The starting structure and the spin came from an earlier search over sites, shapes and spins, in r²SCAN and HSE06 in our DFT code. HSE06 relaxed it at that spin, aiming at forces under 0.05 eV/Å. Each method was then made self-consistent at that one structure and spin, from HSE06's orbitals. To show the one k-point's error, which is probably smaller in the hybrids, PBEsol was also run on a 2×2×2 Monkhorst–Pack mesh. The contact term includes VASP's perturbative term for the core's polarisation at C, which VASP finds with a GGA's potential in every method. It leaves out the frozen core's polarisation at Si. The calculation is scalar-relativistic, with no spin–orbit coupling, and so has no g shift and no orbital term. It has no vibrations either. Nuclear spins, moments and abundances are from EasySpin's table, after Stone (IAEA INDC(NDS)-0658 and 0650).", "lab_check": "For nuclei other than transition-metal guests' own, the method passed its check against 73 measured couplings of 45 centres: HSE06's median error in a coupling's size was 7%, with 65 within 30%. DD-PBE0's was 7%, r²SCAN's 10% and PBEsol's 19%. HSE06's median error in 16 measured quadrupole couplings' sizes was 8%, and 58 of 71 centres had the point group of their source's model. Signs weren't checked, and many of the measured values were read from abstracts or from others' tables. Another 8 measured centres have no finished calculation.", "known_error": "In tests in HSE06 on a few centres, the largest coupling of the atom with the most spin changed by up to 7% in a cell twice as large (5 centres, in SiC, AlN, Si₃N₄ and HfO₂), by up to 3% with a higher cutoff and finer grids (9 centres), and by under 1% when relaxed further (10). In the first two of those tests, weaker couplings changed by up to 11% and 6%. All of those were at the Γ point. For five more centres in smaller cells of InGaZnO₄, In₂O₃ and ZnO, three of them at a mean-value point, the higher cutoff and finer grids changed none by over 4%. In narrower gaps the spin reaches further, and the errors are larger: for Se⁺ in Si, in PBEsol, 512 sites on a mesh changed the nearest Si's coupling by about 20%, and a weaker one by over a factor of two. Each PAW file was tested on a few small radicals or free ions, against all-electron X2C in PySCF in the same functional, with the coupling's operator by our own code. Each isotope below has VASP's error in a for the worst test with s-like spin, and for the worst with pure p or d spin, whose a comes from polarisation alone, where there was such a test. Those errors are percentages of the all-electron HSE06 value, and a positive one lies on the side away from zero. With p or d spin, much of r²SCAN's and PBEsol's difference from HSE06 in a is this error in the core's treatment, so b and the atoms' spins compare the functionals more fairly. The field gradients weren't tested in that way. Quadrupole couplings of B, Zn, Ga, Ge and In may be somewhat off. Searching 61 defects again, with three times the random moves, found a lower state at 7 of their 183 stable charges (4%).", "definitions": "Couplings are for H = S·A·I, with the state's whole spin S, and include the sign of the isotope's magnetic moment. The isotropic part a is the contact term. The axial part b is half of the dipolar principal value of largest size, so an axial tensor has a + 2b along its axis and a − b across it. At g = 2, 28.0 MHz splits a line by 1 mT. Vzz is the electric field gradient's principal value of largest size, and η is |Vxx − Vyy|/|Vzz|. In the methods other than HSE06, b and Vzz are from the principal values whose axes lie nearest to HSE06's. An atom's spin is the net spin, in electrons, of all the space that is nearer to it than to any other atom, so a vacancy's is shared among its neighbours. The parts by angular momentum are those within its PAW sphere, which misses much of a diffuse orbital and can take in some of a neighbour's. Places are in Å from the defect's middle. They and the axes are in the Cartesian frame of the primitive cell below. A small v is a vacancy.", "notes": ["In PBEsol the spin has clearly less symmetry than the point group given, so the values there are means over unlike nuclei or directions."], "structure_in_HSE06": {"in_words": "A 4-fold site of Si is empty.", "atoms_as_element_x_y_z_spin": ["C 0.00 -0.01 2.07 0.02", "C -1.70 0.96 -0.70 0.06", "C 1.71 0.97 -0.70 0.06", "C 0.00 -1.97 -0.70 0.67"]}, "spin_on_all_atoms_by_element": {"HSE06": {"C": 0.96, "Si": 0.04}, "DD-PBE0": {"C": 0.95, "Si": 0.05}, "r²SCAN": {"C": 0.97, "Si": 0.03}, "PBEsol": {"C": 0.93, "Si": 0.07}, "PBEsol on the mesh": {"C": 0.92, "Si": 0.08}}, "isotopes": {"¹³C": {"I": "1/2", "γ/2π_MHz/T": 10.708, "natural_abundance_percent": 1.07, "tests_on_radicals": {"with s-like spin": {"all_electron_a_in_HSE06_MHz": 288, "VASP's_error_percent": {"HSE06": 1, "r²SCAN": 9, "PBEsol": 5}}, "with pure p spin": {"all_electron_a_in_HSE06_MHz": 83.2, "VASP's_error_percent": {"HSE06": 5, "r²SCAN": 40, "PBEsol": 19}}, "VASP's_error_in_b_in_HSE06_percent": 3}}, "²⁹Si": {"I": "1/2", "γ/2π_MHz/T": -8.465, "natural_abundance_percent": 4.6832, "tests_on_radicals": {"with s-like spin": {"all_electron_a_in_HSE06_MHz": -416, "VASP's_error_percent": {"HSE06": 1, "r²SCAN": -5, "PBEsol": 2}}, "with pure p spin": {"all_electron_a_in_HSE06_MHz": -145, "VASP's_error_percent": {"HSE06": 3, "r²SCAN": -15, "PBEsol": 8}}, "VASP's_error_in_b_in_HSE06_percent": -1}}}, "about_the_shells": "No symmetry was imposed on the runs. The approximate point group has those of the crystal's operations that keep the nearby atoms within 0.07 Å (0.2 Å in a flexible network, if its bonds match), and the main spins and their couplings within 15%, in HSE06 or on a mesh if one was run. Spins and tensors are averaged over it, since the supercell and its k-point often have less symmetry than the defect. Where they split like nuclei by more than that, the group found is too low. A shell is the nuclei of one element that lie about as far from the defect's middle and whose principal values match within about 5% of the largest, by symmetry or by chance. Its values are their mean, and its place, neighbours and axis are those of one of them. Only the defect's own atoms, those with the most spin and the most strongly coupled are given, and none that lies nearly as close to the defect's image in the next cell. The values are for one frozen structure, whose spin can be gathered on fewer atoms than ESR finds. A real centre that hops or tunnels between like distortions shows their average, and one on another of the host's sites may differ.", "approximate_point_group": "Cs", "shells": [{"nucleus": "¹³C", "count": 1, "role": "the one with the most spin in HSE06", "place_Å": "0.00 -1.97 -0.70", "neighbours": "3 Si at 1.83 to 1.84 Å", "spin_on_each_atom": {"HSE06": 0.665, "DD-PBE0": 0.616, "r²SCAN": 0.637, "PBEsol": 0.507, "PBEsol on the mesh": 0.495}, "spin_in_its_sphere_in_HSE06": {"s": 0.027, "p": 0.33}, "isotropic_a_MHz": {"HSE06": 115, "DD-PBE0": 101, "r²SCAN": 152, "PBEsol": 74.9, "PBEsol on the mesh": 73.6}, "core's_part_of_a_in_HSE06_MHz": -66.5, "axial_b_MHz": {"HSE06": 57.9, "DD-PBE0": 54.3, "r²SCAN": 57.4, "PBEsol": 44.2, "PBEsol on the mesh": 42.9}, "principal_values_in_HSE06_MHz": [231, 57.3, 57.3], "axis_of_b_in_HSE06": "0.00 0.95 0.31"}, {"nucleus": "²⁹Si", "count": 2, "place_Å": "-1.55 -2.64 0.01", "from_the_nearest_atom_with_the_most_spin_Å": 1.83, "neighbours": "4 C at 1.83 to 1.91 Å", "spin_on_each_atom": {"HSE06": 0.006, "DD-PBE0": 0.007, "r²SCAN": 0.003, "PBEsol": 0.009, "PBEsol on the mesh": 0.009}, "spin_in_its_sphere_in_HSE06": {"s": -0.004, "p": -0.008, "d": 0.011}, "isotropic_a_MHz": {"HSE06": 32.5, "DD-PBE0": 28.4, "r²SCAN": 30.9, "PBEsol": 21.3, "PBEsol on the mesh": 19.6}, "axial_b_MHz": {"HSE06": 0.74, "DD-PBE0": 0.59, "r²SCAN": 0.62, "PBEsol": 0.27, "PBEsol on the mesh": 0.34}, "principal_values_in_HSE06_MHz": [33.9, 31.9, 31.6], "axis_of_b_in_HSE06": "0.35 0.93 0.09"}, {"nucleus": "²⁹Si", "count": 1, "place_Å": "0.00 -1.76 -2.53", "from_the_nearest_atom_with_the_most_spin_Å": 1.84, "neighbours": "4 C at 1.84 to 1.90 Å", "spin_on_each_atom": {"HSE06": 0.013, "DD-PBE0": 0.013, "r²SCAN": 0.009, "PBEsol": 0.015, "PBEsol on the mesh": 0.015}, "spin_in_its_sphere_in_HSE06": {"s": -0.003, "p": -0.008, "d": 0.012}, "isotropic_a_MHz": {"HSE06": 31.2, "DD-PBE0": 27.3, "r²SCAN": 29.8, "PBEsol": 19.9, "PBEsol on the mesh": 19.5}, "axial_b_MHz": {"HSE06": 0.99, "DD-PBE0": 0.83, "r²SCAN": 0.96, "PBEsol": 0.56, "PBEsol on the mesh": 0.61}, "principal_values_in_HSE06_MHz": [33.2, 31.0, 29.5], "axis_of_b_in_HSE06": "0.00 0.56 0.83"}, {"nucleus": "¹³C", "count": 2, "place_Å": "1.55 -4.43 -0.62", "from_the_nearest_atom_with_the_most_spin_Å": 2.91, "neighbours": "4 Si at 1.88 to 1.91 Å", "spin_on_each_atom": {"HSE06": 0.039, "DD-PBE0": 0.04, "r²SCAN": 0.04, "PBEsol": 0.04, "PBEsol on the mesh": 0.036}, "spin_in_its_sphere_in_HSE06": {"s": 0.003, "p": 0.022}, "isotropic_a_MHz": {"HSE06": 16.5, "DD-PBE0": 14.8, "r²SCAN": 18.4, "PBEsol": 12.3, "PBEsol on the mesh": 15.1}, "core's_part_of_a_in_HSE06_MHz": -4.48, "axial_b_MHz": {"HSE06": 4.45, "DD-PBE0": 4.5, "r²SCAN": 4.63, "PBEsol": 4.45, "PBEsol on the mesh": 3.82}, "principal_values_in_HSE06_MHz": [25.4, 12.1, 12.0], "axis_of_b_in_HSE06": "-0.34 0.94 0.06"}, {"nucleus": "¹³C", "count": 2, "place_Å": "-1.70 0.96 -0.70", "from_the_nearest_atom_with_the_most_spin_Å": 3.39, "neighbours": "3 Si at 1.78 to 1.79 Å", "spin_on_each_atom": {"HSE06": 0.062, "DD-PBE0": 0.077, "r²SCAN": 0.075, "PBEsol": 0.107, "PBEsol on the mesh": 0.102}, "spin_in_its_sphere_in_HSE06": {"s": 0.003, "p": 0.033}, "isotropic_a_MHz": {"HSE06": 12.2, "DD-PBE0": 13.0, "r²SCAN": 17.0, "PBEsol": 14.7, "PBEsol on the mesh": 14.5}, "core's_part_of_a_in_HSE06_MHz": -6.65, "axial_b_MHz": {"HSE06": 6.07, "DD-PBE0": 7.34, "r²SCAN": 7.27, "PBEsol": 9.49, "PBEsol on the mesh": 8.79}, "principal_values_in_HSE06_MHz": [24.4, 6.19, 6.15], "axis_of_b_in_HSE06": "0.70 -0.68 0.22"}, {"nucleus": "¹³C", "count": 2, "place_Å": "-1.54 -2.66 -3.16", "from_the_nearest_atom_with_the_most_spin_Å": 2.99, "neighbours": "4 Si at 1.88 to 1.90 Å", "spin_on_each_atom": {"HSE06": 0.009, "DD-PBE0": 0.009, "r²SCAN": 0.009, "PBEsol": 0.008, "PBEsol on the mesh": 0.009}, "spin_in_its_sphere_in_HSE06": {"s": 0.001, "p": 0.005}, "isotropic_a_MHz": {"HSE06": 4.48, "DD-PBE0": 4.17, "r²SCAN": 4.91, "PBEsol": 3.49, "PBEsol on the mesh": 3.9}, "core's_part_of_a_in_HSE06_MHz": -0.94, "axial_b_MHz": {"HSE06": 1.35, "DD-PBE0": 1.31, "r²SCAN": 1.38, "PBEsol": 1.17, "PBEsol on the mesh": 1.21}, "principal_values_in_HSE06_MHz": [7.17, 3.23, 3.04], "axis_of_b_in_HSE06": "0.71 0.26 0.65"}, {"nucleus": "¹³C", "count": 1, "caution": "Some of these results are doubtful; see the notes after them.", "place_Å": "0.00 -0.01 2.07", "from_the_nearest_atom_with_the_most_spin_Å": 3.39, "neighbours": "3 Si at 1.78 to 1.79 Å", "spin_on_each_atom": {"HSE06": 0.016, "DD-PBE0": 0.014, "r²SCAN": 0.015, "PBEsol": 0.009, "PBEsol on the mesh": 0.027}, "spin_in_its_sphere_in_HSE06": {"s": 0.001, "p": 0.008}, "isotropic_a_MHz": {"HSE06": 3.5, "DD-PBE0": 1.79, "r²SCAN": 3.31, "PBEsol": -0.94, "PBEsol on the mesh": 4.37}, "core's_part_of_a_in_HSE06_MHz": -1.64, "axial_b_MHz": {"HSE06": 1.79, "DD-PBE0": 1.58, "r²SCAN": 1.7, "PBEsol": 0.94, "PBEsol on the mesh": 2.29}, "principal_values_in_HSE06_MHz": [7.07, 1.78, 1.66], "axis_of_b_in_HSE06": "0.00 0.39 0.92", "notes_on_the_results": {"caution": ["Between the one k-point and the mesh, PBEsol differs by over a third in this shell's largest hyperfine coupling, so every method is rough there."]}}, {"nucleus": "¹³C", "count": 1, "caution": "Some of these results are doubtful; see the notes after them.", "place_Å": "0.00 0.01 -3.16", "from_the_nearest_atom_with_the_most_spin_Å": 3.15, "neighbours": "4 Si at 1.87 to 1.91 Å", "spin_on_each_atom": {"HSE06": 0.018, "DD-PBE0": 0.02, "r²SCAN": 0.019, "PBEsol": 0.023, "PBEsol on the mesh": 0.023}, "spin_in_its_sphere_in_HSE06": {"p": 0.012}, "isotropic_a_MHz": {"HSE06": -4.33, "DD-PBE0": -5.4, "r²SCAN": -3.89, "PBEsol": -4.95, "PBEsol on the mesh": -2.55}, "core's_part_of_a_in_HSE06_MHz": -2.71, "axial_b_MHz": {"HSE06": 2.32, "DD-PBE0": 2.38, "r²SCAN": 2.4, "PBEsol": 2.52, "PBEsol on the mesh": 2.21}, "principal_values_in_HSE06_MHz": [-7.02, -6.27, 0.31], "axis_of_b_in_HSE06": "0.00 0.98 -0.22", "notes_on_the_results": {"caution": ["Between the one k-point and the mesh, PBEsol differs by over a third in this shell's largest hyperfine coupling, so every method is rough there."]}}], "agreement_between_methods": {"about": "Each is against HSE06. The overlap is 1 − Σ|s − s′|/Σ(|s| + |s′|) over all atoms, and is 1 where their spins are the same. The counts and the mean are over the shells above that have a principal value of 5 MHz or more in HSE06, and the mean is of the changes' sizes, in the principal value whose axis lies nearest to that of HSE06's largest.", "DD-PBE0": {"overlap_of_the_atoms'_spins": 0.95, "shells_with_the_same_sign_of_a": "8 of 8", "same_strongest_shell": true, "mean_change_in_the_largest_principal_value_percent": 13}, "r²SCAN": {"overlap_of_the_atoms'_spins": 0.96, "shells_with_the_same_sign_of_a": "8 of 8", "same_strongest_shell": true, "mean_change_in_the_largest_principal_value_percent": 10}, "PBEsol": {"overlap_of_the_atoms'_spins": 0.84, "shells_with_the_same_sign_of_a": "7 of 8", "same_strongest_shell": true, "mean_change_in_the_largest_principal_value_percent": 34}}, "host_crystal": {"space_group": "P6_3mc", "primitive_cell_Å": ["3.0779 0.0000 0.0000", "-1.5390 2.6655 0.0000", "0.0000 0.0000 10.0772"], "supercell_matrix": [[0, 4, 0], [2, -1, -1], [-5, -2, 0]], "nearest_image_Å": 12.3}, "run_times": ["a rough start in PBEsol or PBEsol+U, an HSE06 relaxation, and the couplings in HSE06 and then in the three other methods, and in PBEsol on a mesh, in VASP (159 atoms): 4,044 s on 16 vCPUs (AMD EPYC)."]}